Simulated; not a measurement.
{"material": "amorphous ZrO₂ on SiGe₃", "family": "amorphous insulators on silicon, germanium and other cubic channels", "design": {"channel": "SiGe3", "host": "Zr", "guest": null, "share": 0.2, "nitrogen": 0}, "what": "band alignment of amorphous ZrO₂ and SiGe₃(001), as the mean of 10 stacks", "method": "A stack is periodic, with two abrupt interfaces on SiGe₃(001), and has no native oxide, interlayer, hydrogen or fixed charge. The insulator has just enough extra anions to take the electrons of the faces' cut bonds. The channel is an unstrained, ordered cell of eight atoms, and not a random alloy. The insulator was melted and quenched between the faces by the learned potential PET-MAD, with every mass set to 25 u, under restraints that keep the channel whole, its back bonds free of anions, the anions apart and the film unpolarised. Then r²SCAN relaxed it for up to about eight steps at one k-point, with the channel's inner planes held, and lined up the two sides by the potentials at their atoms. The insulator's edges are medians over 6 cells of the glass alone, which PET-MAD quenched and r²SCAN relaxed. They are from PBE0 with 1/ε∞ of exact exchange, in one snapshot of PET-MAD's zero-point and 300 K vibrations. The channel's edges are HSE06's at r²SCAN's lattice, with the valence edge raised as spin–orbit coupling raises r²SCAN's. The code is our DFT code, but for the channel's lattice and spin–orbit shift and the glass's ε∞, which are VASP's. The optical permittivity is from r²SCAN in VASP.", "check_against_measurements": {"summary": "This method failed its check, against internal photoemission from one group on 12 channels and photoemission from seven groups on silicon. Between channels, a change in the insulator's conduction edge over the channel's valence edge was 0.68 eV off (root mean square), where 0.5 was allowed and predicting no change gives 0.70. A change of insulator was 0.69 eV off for electrons, against 0.64, and 0.87 for holes, against 0.92. Without silica, both were about twice as far off as predicting no change. Against internal photoemission, the conduction edges of insulators other than silica lay 0.5 eV too low on silicon, on average, and 0.5 eV too high on germanium. Barriers for holes were 0.7 eV too high on average, and Al₂O₃'s and HfO₂'s on silicon 0.9 to 2.3 eV too high. Nine of the alloy channels weren't compared, SiGe among them. The channel's gap, which the barrier for electrons subtracts, is unchecked, as are the density, the permittivity and the bonds.", "properties": {}}, "caveats": ["The potential feels no long-range field, and it sets where the ions near the interface end up, and so the interface's dipole. Melting eight pairs again in r²SCAN moved their mean barriers by up to 0.7 eV, and the standard errors leave that out.", "A stack has a gap if r²SCAN gives it over 0.3 eV at its one k-point. The others are averaged in, and the mean is unsound if they are the majority.", "By our own rule, a cell is partly crystallised if its cations' strongest Bragg peak is over half a perfect crystal's. Glassy ones have 0.15 to 0.4 of it, and some lie between.", "The hybrid's gaps of these glasses can miss those of real films by about 2 eV either way. Silica's is 9.9 eV against a measured 8.9 (Afanas'ev and Stesmans, 2000)."], "percent_of_stacks_with_a_gap": 90.0, "channel_gap_ev": 0.817, "values": {"electron_barrier_ev": 1.693, "hole_barrier_ev": 2.937, "insulator_gap_ev": 5.448, "density_g_cm3": 5.262, "optical_permittivity": 4.525}, "standard_errors_of_sampling": {"electron_barrier_ev": 0.08, "hole_barrier_ev": 0.077, "insulator_gap_ev": 0.046, "density_g_cm3": 0.034, "optical_permittivity": 0.04}, "standard_deviation_between_stacks_ev": 0.23, "with_the_glass_edges_from": {"r2scan": {"electron_barrier_ev": 1.267, "hole_barrier_ev": 2.175}, "hse06": {"electron_barrier_ev": 1.628, "hole_barrier_ev": 2.887}, "dielectric_dependent_pbe0_at_rest": {"electron_barrier_ev": 1.906, "hole_barrier_ev": 3.117}}, "partly_crystallised_but_counted_with_the_rest": {"stacks": "0 of 10", "cells_of_the_glass": "0 of 6"}, "definitions": "The barrier for holes is the channel's valence edge less the insulator's, and that for electrons is the insulator's conduction edge less the channel's. By our own rule, the glass's valence edge passes over one filled level for every 20 anions, which in oxides usually puts it 0.2 to 0.7 eV under the highest, and with nitrogen can put it further. Its conduction edge passes over up to as many empty levels that are spread over fewer than ten atoms.", "run_times": ["r²SCAN and HSE06 on the channel's crystal in our DFT code (8 atoms): 227 s on 16 vCPUs (AMD EPYC).", "melt, quench and vibrations of the glass with PET-MAD, 6 runs (99 atoms): 888 to 1,535 s each on 4 vCPUs (AMD EPYC, Intel Xeon).", "r²SCAN relaxation of the glass in our DFT code, 6 runs (99 atoms): 70 to 394 s each on 16 vCPUs (AMD EPYC, Intel Xeon).", "levels of the glass in our DFT code, once with HSE06 and twice with dielectric-dependent PBE0, 6 runs (99 atoms): 195 to 486 s each on 16 vCPUs (AMD EPYC, Intel Xeon).", "melt and quench of the insulator on the channel with PET-MAD, 10 runs (221 atoms): 616 to 1,174 s each on 16 vCPUs (AMD EPYC, Intel Xeon).", "r²SCAN relaxation of the stack in our DFT code, 10 runs (221 atoms): 166 to 935 s each on 16 vCPUs (AMD EPYC, Intel Xeon)."]}